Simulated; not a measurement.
{"material": "amorphous SiO₂/largely crystalline HfO₂ with an oxide layer of 75% Mo and 25% In", "family": "dipole layers between amorphous silica and largely crystalline hafnia", "design": {"dopant": "Mo", "codopant": "In", "share": 25}, "added_cations_1e14_per_cm2": {"In": 1.81, "Mo": 5.44}, "method": "Learned potentials made this structure. NEP89 quenched the two films, and PET-MAD relaxed them, and then, with every mass set to 25 u, melted the middle of the stack at 5000 K, held it at 3200 K for 4.5 ps, cooled it to 1400 K in 9 ps and then to 100 K, and relaxed it. r²SCAN at 500 eV (PAW, Γ point, dipole correction) then relaxed it for up to 12 steps, towards 0.12 eV/Å. Atoms tagged 0 stayed where the potentials put them, and those tagged 2 moved as one body. The undoped stacks' and crystalline oxides' values were calculated beforehand in the DFT code, with the same PAW files. A threshold shift is the vacuum step of a blank, which is the same stack with a layer of HfO₂, less this stack's.", "check_against_measurements": "This method missed its check: for six elements, differences between mean shifts were 0.32 V off, where 0.25 was allowed and predicting no change gives 0.44. That supports a large change's direction, and not its size. The other quantities are unchecked. No measured shift was compared for In. No measured shift was compared for Mo.", "limits": "There is no silicon channel, gate metal or fixed charge, and the layer was put at the interface by hand. The potentials have no explicit long-range electrostatics. PET-MAD's energies favour large dipoles more than r²SCAN's do, so it probably exaggerates differences between layers. The slab's free faces can set its gap. The melt's height is fixed by an assumed volume for each oxide, which the added thickness mostly repeats.", "note": "This is one small glass. Its step scatters from glass to glass by 0.6 to 1.2 V, depending on the layer, so only the mean of many is a prediction. A state's shares are as the DFT code divides it among the atoms, and another division would give other shares.", "zero_of_the_shifts": "The blank only adds HfO₂ to HfO₂, which should shift nothing, yet its vacuum step lies 0.26 ± 0.05 V from that of the stack with no layer, for an unknown cause. So the zero of these shifts is unsure by about that much, and those from the blank were mostly more negative than the measured ones.", "threshold_shift_of_all_cells_V": {"mean": -0.289, "standard_error": 0.073, "cells": 125, "mean_from_the_stack_with_no_layer": -0.028}, "r2SCAN": {"vacuum_step_hafnia_less_silica_eV": -0.66, "slab_gap_eV": 1.767, "highest_filled_state_shares": {"O": 0.95, "Si": 0.0, "Hf": 0.05, "Mo": 0.0, "In": 0.0}, "lowest_empty_state_shares": {"O": 0.37, "Si": 0.0, "Hf": 0.04, "Mo": 0.59, "In": 0.0}, "threshold_shift_V": -0.933, "largest_force_left_eV_per_angstrom": 0.108, "dopants": {"In": {"effective_coordination_number": 4.91, "oxygen_bond_angstrom": 2.131, "share_of_its_oxygens_on_Si": 0.0, "share_of_its_oxygens_on_Hf": 0.82}, "Mo": {"effective_coordination_number": 4.34, "oxygen_bond_angstrom": 1.816, "share_of_its_oxygens_on_Si": 0.08, "share_of_its_oxygens_on_Hf": 0.62}}, "Si_O_Si_bridges": 47, "oxygens_on_one_Si": 2, "O_O_bonds": 0}, "structure_from_the_learned_potentials": {"cell_angstrom": [10.5, 10.5, 31.0], "elements": "O O O Si O O Si O O Si Si Si O O Si Si O Si O Si O Si Si Si O O Si O Si O O O Si Si O O Si O O Si O O Si O O O O O O O O O O Si O Si Si O O Si O O O O O O O O Si O O O O O O O Hf Hf Hf Hf Hf Hf O Hf O Hf O O O O Hf O Hf O O O Hf O O Hf O O O O O O Hf Hf O O O O Hf Hf O O O O O O O O O O Hf O O O O O Hf Hf Hf Hf O Hf O Hf O O O O O Hf O Mo O O O O O Mo Mo O O Mo In O O O O O O O O O O Mo O O Mo O In", "tags": "10010000100000111011110111110010001010000100001011110011000110000111010121122221211111121222112222112211111121212121211121222121221122221212122111111111111111111111111111111", "positions_angstrom": [[1.491, 10.214, 12.952], [1.394, 6.51, 7.742], [8.62, 4.161, 5.485], [0.404, 6.597, 11.366], [8.257, 10.079, 9.024], [5.277, 7.773, 5.957], [3.845, 8.242, 6.524], [9.301, 0.424, 6.923], [5.11, 8.355, 10.463], [4.896, 7.31, 9.235], [1.675, 0.043, 9.11], [8.517, 4.153, 8.613], [9.757, 8.275, 7.656], [2.667, 0.768, 8.073], [8.431, 10.027, 10.657], [7.021, 2.274, 11.359], [5.684, 2.376, 12.276], [6.628, 7.547, 6.81], [4.225, 5.991, 9.934], [2.758, 0.214, 12.11], [4.047, 2.26, 10.228], [7.436, 7.617, 12.485], [4.367, 3.67, 6.528], [4.705, 8.33, 12.047], [9.984, 10.095, 11.175], [9.828, 5.513, 11.952], [8.358, 4.97, 11.506], [0.399, 7.895, 12.362], [2.022, 5.938, 6.36], [6.277, 7.185, 8.377], [7.969, 8.596, 11.308], [3.202, 4.806, 6.393], [3.911, 0.792, 7.063], [8.727, 9.536, 7.574], [6.549, 2.591, 9.826], [3.847, 7.892, 8.129], [0.125, 9.488, 12.542], [3.892, 2.138, 6.105], [4.679, 3.568, 8.117], [0.535, 7.675, 8.463], [0.061, 2.708, 6.654], [8.046, 3.424, 11.904], [7.195, 4.681, 6.155], [7.486, 8.92, 6.743], [1.434, 8.998, 8.706], [0.747, 5.16, 5.643], [4.788, 7.409, 16.547], [3.81, 9.864, 6.282], [0.0, 7.11, 9.888], [7.653, 0.78, 11.343], [6.026, 8.214, 12.97], [3.128, 1.731, 12.545], [7.202, 4.192, 7.693], [10.064, 4.243, 6.304], [7.263, 6.077, 11.981], [3.436, 5.746, 11.357], [5.148, 2.332, 9.045], [7.341, 6.294, 6.094], [0.371, 0.977, 8.909], [4.169, 2.712, 11.785], [2.323, 0.087, 10.568], [2.702, 7.331, 5.77], [9.688, 4.899, 7.756], [8.979, 2.593, 8.729], [5.714, 4.137, 5.677], [1.826, 5.843, 11.246], [3.823, 4.288, 11.943], [8.297, 5.01, 9.914], [9.943, 1.676, 7.778], [3.843, 6.984, 12.332], [5.21, 1.019, 8.059], [3.985, 9.711, 12.419], [9.963, 0.87, 25.515], [1.143, 0.573, 15.594], [0.871, 1.486, 20.691], [1.214, 3.263, 23.499], [2.967, 4.68, 23.981], [1.214, 2.017, 25.087], [8.22, 7.262, 25.09], [1.045, 8.476, 17.957], [6.466, 4.681, 23.98], [8.252, 8.29, 21.3], [2.644, 9.804, 21.936], [8.177, 3.229, 21.275], [6.108, 9.649, 18.422], [1.394, 3.311, 21.375], [3.201, 4.933, 17.669], [8.225, 8.511, 23.508], [6.81, 7.028, 21.828], [1.216, 5.79, 23.7], [9.967, 9.926, 23.993], [1.218, 8.512, 23.507], [6.43, 5.922, 20.298], [4.907, 6.918, 19.376], [9.97, 8.558, 25.47], [2.965, 8.56, 25.463], [8.215, 2.015, 25.085], [2.964, 3.313, 25.455], [6.5, 4.33, 21.86], [1.039, 4.961, 16.912], [9.964, 3.311, 25.461], [4.715, 0.542, 23.696], [9.045, 2.158, 19.661], [10.249, 5.57, 15.405], [4.773, 1.453, 19.925], [7.924, 10.192, 19.996], [4.834, 3.06, 21.359], [9.96, 0.26, 19.87], [4.717, 5.794, 23.692], [4.322, 9.619, 19.983], [6.463, 3.312, 25.451], [1.351, 9.579, 19.746], [2.964, 9.928, 23.989], [3.181, 5.699, 19.797], [2.97, 6.118, 25.509], [6.697, 1.799, 21.175], [8.218, 0.538, 23.701], [10.006, 4.126, 21.759], [9.904, 9.713, 21.762], [3.064, 4.498, 21.758], [2.965, 0.872, 25.511], [2.636, 7.321, 18.448], [1.213, 0.54, 23.702], [4.713, 3.268, 23.497], [6.465, 9.929, 23.989], [6.283, 9.724, 21.727], [6.467, 6.118, 25.508], [3.079, 2.048, 21.648], [8.221, 3.263, 23.499], [8.218, 5.791, 23.696], [4.248, 8.558, 18.215], [2.814, 0.547, 20.359], [4.714, 2.018, 25.081], [4.718, 7.264, 25.087], [9.966, 6.116, 25.513], [9.967, 4.678, 23.985], [2.254, 6.08, 15.54], [1.217, 7.263, 25.091], [10.141, 0.764, 17.848], [6.468, 8.56, 25.461], [2.389, 6.955, 21.068], [4.716, 8.516, 23.504], [6.463, 0.871, 25.509], [1.218, 8.391, 21.485], [2.502, 1.54, 18.547], [9.04, 2.37, 17.617], [7.949, 6.968, 16.613], [7.357, 2.416, 17.6], [4.8, 4.867, 15.241], [9.961, 7.158, 21.213], [9.65, 9.956, 13.804], [9.836, 10.424, 15.587], [2.35, 1.399, 16.766], [8.09, 4.715, 19.9], [3.874, 1.462, 16.074], [6.036, 0.072, 20.192], [9.952, 5.64, 19.777], [0.088, 8.864, 16.191], [0.269, 6.493, 18.03], [7.724, 7.332, 19.514], [9.75, 8.913, 18.846], [8.255, 9.941, 16.265], [8.436, 7.509, 13.781], [9.752, 4.022, 17.61], [1.343, 4.541, 19.679], [9.318, 1.781, 15.826], [2.716, 9.659, 17.398], [8.609, 6.238, 15.152], [4.856, 4.453, 19.934], [1.606, 3.061, 16.482], [3.889, 5.863, 16.237], [7.641, 4.933, 14.746], [7.916, 8.658, 17.913]]}, "structure_after_r2SCAN": {"cell_angstrom": [10.5, 10.5, 31.0], "elements": "O O O Si O O Si O O Si Si Si O O Si Si O Si O Si O Si Si Si O O Si O Si O O O Si Si O O Si O O Si O O Si O O O O O O O O O O Si O Si Si O O Si O O O O O O O O Si O O O O O O O Hf Hf Hf Hf Hf Hf O Hf O Hf O O O O Hf O Hf O O O Hf O O Hf O O O O O O Hf Hf O O O O Hf Hf O O O O O O O O O O Hf O O O O O Hf Hf Hf Hf O Hf O Hf O O O O O Hf O Mo O O O O O Mo Mo O O Mo In O O O O O O O O O O Mo O O Mo O In", "tags": "10010000100000111011110111110010001010000100001011110011000110000111010121122221211111121222112222112211111121212121211121222121221122221212122111111111111111111111111111111", "positions_angstrom": [[1.454, 10.226, 12.948], [1.394, 6.51, 7.742], [8.62, 4.161, 5.485], [0.4, 6.586, 11.358], [8.257, 10.079, 9.024], [5.277, 7.773, 5.957], [3.845, 8.242, 6.524], [9.301, 0.424, 6.923], [5.095, 8.356, 10.464], [4.896, 7.31, 9.235], [1.675, 0.043, 9.11], [8.517, 4.153, 8.613], [9.757, 8.275, 7.656], [2.667, 0.768, 8.073], [8.424, 10.016, 10.658], [7.016, 2.268, 11.357], [5.678, 2.36, 12.27], [6.628, 7.547, 6.81], [4.225, 5.988, 9.927], [2.735, 0.205, 12.115], [4.047, 2.248, 10.224], [7.415, 7.601, 12.486], [4.367, 3.67, 6.528], [4.688, 8.319, 12.048], [9.979, 10.073, 11.158], [9.81, 5.513, 11.941], [8.341, 4.973, 11.493], [0.407, 7.882, 12.351], [2.022, 5.938, 6.36], [6.277, 7.185, 8.377], [7.958, 8.588, 11.316], [3.202, 4.806, 6.393], [3.911, 0.792, 7.063], [8.727, 9.536, 7.574], [6.547, 2.592, 9.824], [3.847, 7.892, 8.129], [0.106, 9.469, 12.534], [3.892, 2.138, 6.105], [4.679, 3.568, 8.117], [0.535, 7.675, 8.463], [0.061, 2.708, 6.654], [8.038, 3.426, 11.891], [7.195, 4.681, 6.155], [7.486, 8.92, 6.743], [1.434, 8.998, 8.706], [0.747, 5.16, 5.643], [4.7, 7.29, 16.514], [3.81, 9.864, 6.282], [-0.001, 7.101, 9.88], [7.65, 0.776, 11.339], [6.009, 8.209, 12.969], [3.121, 1.719, 12.542], [7.202, 4.192, 7.693], [10.064, 4.243, 6.304], [7.234, 6.075, 11.947], [3.43, 5.733, 11.345], [5.148, 2.332, 9.045], [7.341, 6.294, 6.094], [0.371, 0.977, 8.909], [4.163, 2.698, 11.782], [2.317, 0.08, 10.568], [2.702, 7.331, 5.77], [9.688, 4.899, 7.756], [8.979, 2.593, 8.729], [5.714, 4.137, 5.677], [1.819, 5.827, 11.233], [3.817, 4.274, 11.926], [8.286, 5.017, 9.902], [9.943, 1.676, 7.778], [3.834, 6.967, 12.324], [5.21, 1.019, 8.059], [3.948, 9.688, 12.424], [9.853, 0.721, 25.476], [1.016, 0.415, 15.583], [0.752, 1.339, 20.649], [1.104, 3.114, 23.46], [2.856, 4.531, 23.942], [1.104, 1.869, 25.048], [8.109, 7.113, 25.052], [0.936, 8.319, 17.899], [6.356, 4.532, 23.941], [8.128, 8.142, 21.274], [2.529, 9.653, 21.89], [8.06, 3.086, 21.243], [5.985, 9.518, 18.361], [1.273, 3.16, 21.336], [3.085, 4.746, 17.646], [8.115, 8.363, 23.469], [6.691, 6.876, 21.799], [1.105, 5.642, 23.661], [9.856, 9.778, 23.954], [1.107, 8.363, 23.468], [6.311, 5.78, 20.27], [4.78, 6.767, 19.345], [9.859, 8.41, 25.431], [2.855, 8.412, 25.424], [8.105, 1.866, 25.046], [2.853, 3.164, 25.417], [6.387, 4.177, 21.819], [0.922, 4.786, 16.902], [9.854, 3.162, 25.422], [4.604, 0.393, 23.658], [8.932, 2.0, 19.616], [10.124, 5.39, 15.391], [4.647, 1.307, 19.895], [7.812, 10.008, 19.928], [4.72, 2.904, 21.316], [9.846, 0.094, 19.825], [4.607, 5.646, 23.653], [4.232, 9.469, 19.969], [6.352, 3.163, 25.412], [1.242, 9.434, 19.698], [2.853, 9.78, 23.951], [3.06, 5.528, 19.74], [2.86, 5.969, 25.47], [6.589, 1.65, 21.11], [8.107, 0.39, 23.662], [9.89, 3.974, 21.724], [9.78, 9.574, 21.717], [2.938, 4.361, 21.698], [2.854, 0.723, 25.473], [2.548, 7.148, 18.337], [1.103, 0.391, 23.663], [4.602, 3.12, 23.458], [6.354, 9.781, 23.95], [6.199, 9.6, 21.698], [6.356, 5.97, 25.469], [2.954, 1.913, 21.614], [8.111, 3.114, 23.46], [8.107, 5.643, 23.658], [4.146, 8.417, 18.18], [2.699, 0.401, 20.333], [4.603, 1.869, 25.042], [4.608, 7.116, 25.048], [9.856, 5.968, 25.474], [9.856, 4.529, 23.946], [2.107, 5.981, 15.574], [1.107, 7.114, 25.053], [9.979, 0.588, 17.803], [6.358, 8.412, 25.422], [2.216, 6.812, 20.949], [4.606, 8.368, 23.466], [6.352, 0.723, 25.471], [1.092, 8.254, 21.452], [2.383, 1.367, 18.504], [8.903, 2.215, 17.605], [7.846, 6.807, 16.613], [7.222, 2.248, 17.563], [4.626, 4.801, 15.194], [9.834, 7.009, 21.204], [9.586, 9.881, 13.766], [9.697, 10.297, 15.573], [2.243, 1.227, 16.726], [7.978, 4.564, 19.868], [3.754, 1.295, 16.004], [5.92, -0.078, 20.156], [9.833, 5.514, 19.747], [-0.038, 8.724, 16.161], [0.159, 6.334, 17.996], [7.612, 7.172, 19.488], [9.653, 8.73, 18.82], [8.12, 9.77, 16.215], [8.396, 7.444, 13.789], [9.608, 3.866, 17.566], [1.211, 4.377, 19.607], [9.187, 1.634, 15.795], [2.605, 9.51, 17.356], [8.516, 6.132, 15.135], [4.742, 4.291, 19.894], [1.487, 2.891, 16.461], [3.749, 5.761, 16.253], [7.516, 4.873, 14.659], [7.803, 8.52, 17.898]]}, "run_times": ["melt and quench of 2 cells with the learned potential PET-MAD, 64 runs (173 atoms): 3,303 to 6,552 s each on 4 vCPUs (AMD EPYC).", "r²SCAN relaxation, 128 runs (173 atoms): 122 to 1,024 s each on 16 vCPUs (AMD EPYC, Intel Xeon).", "HSE06 single point, 3 runs (173 atoms): 577 to 1,211 s each on 16 vCPUs (AMD EPYC, Intel Xeon)."]}